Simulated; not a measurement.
{"material": "amorphous SiO₂/largely crystalline HfO₂ with an oxide layer of P, at 10.9×10¹⁴ cations/cm²", "family": "thinner and thicker dipole layers between amorphous silica and largely crystalline hafnia", "design": {"dopant": "P", "codopant": null, "share": 50, "cations": 12}, "added_cations_1e14_per_cm2": {"P": 10.88}, "method": "Learned potentials made this structure. NEP89 quenched the two films, and PET-MAD relaxed them, and then, with every mass set to 25 u, melted the middle of the stack at 5000 K, held it at 3200 K for 4.5 ps, cooled it to 1400 K in 9 ps and then to 100 K, and relaxed it. r²SCAN at 500 eV (PAW, Γ point, dipole correction) then relaxed it for up to 12 steps, towards 0.12 eV/Å. Atoms tagged 0 stayed where the potentials put them, and those tagged 2 moved as one body. The undoped stacks' and crystalline oxides' values were calculated beforehand in the DFT code, with the same PAW files. A threshold shift is the vacuum step of a blank, which is the same stack with a layer of HfO₂, less this stack's. In trials with P alone, at eight cations a cell, no chain of bonds joined the silica to the hafnia in 3 of 16 cells. The shift of such a cell is that of two separate faces with the oxide between them, and not of a bonded gate stack. The blank's layer has as many cations as this one. What HSE06 adds to the blank is taken from a blank with eight. No cell was tested for whether bonds still join the silica to the hafnia.", "check_against_measurements": "At this dose the method failed its check. With La, Al and Y, mean shifts from the blank were 0.37 V off, where predicting no shift gives 0.29, though the three came out in the measured order. From the stack with no layer, which wasn't the check's zero, they were 0.20 V off. The measured values were interpolated or scaled from other doses, and the other elements and quantities are unchecked at this one. No measured shift was compared for P.", "limits": "There is no silicon channel, gate metal or fixed charge, and the layer was put at the interface by hand. The potentials have no explicit long-range electrostatics. PET-MAD's energies favour large dipoles more than r²SCAN's do, so it probably exaggerates differences between layers. The slab's free faces can set its gap. The melt's height is fixed by an assumed volume for each oxide, which the added thickness mostly repeats.", "note": "This is one small glass. Its step scatters from glass to glass by 0.6 to 1.2 V, depending on the layer, so only the mean of many is a prediction. A state's shares are as the DFT code divides it among the atoms, and another division would give other shares.", "zero_of_the_shifts": "The blank only adds HfO₂ to HfO₂, which should shift nothing, yet its vacuum step lies 0.41 ± 0.05 V from that of the stack with no layer, for an unknown cause. So the zero of these shifts is unsure by about that much, and those from the blank were mostly more negative than the measured ones.", "threshold_shift_of_all_cells_V": {"mean": -1.039, "standard_error": 0.156, "cells": 119, "mean_from_the_stack_with_no_layer": -0.634}, "r2SCAN": {"vacuum_step_hafnia_less_silica_eV": -1.202, "slab_gap_eV": 4.198, "highest_filled_state_shares": {"Si": 0.0, "O": 0.93, "Hf": 0.01, "P": 0.05}, "lowest_empty_state_shares": {"Si": 0.0, "O": 0.4, "Hf": 0.59, "P": 0.01}, "threshold_shift_V": -0.769, "largest_force_left_eV_per_angstrom": 0.094, "dopants": {"P": {"effective_coordination_number": 3.79, "oxygen_bond_angstrom": 1.538, "share_of_its_oxygens_on_Si": 0.05, "share_of_its_oxygens_on_Hf": 0.5}}, "Si_O_Si_bridges": 47, "oxygens_on_one_Si": 2, "O_O_bonds": 0}, "structure_from_the_learned_potentials": {"cell_angstrom": [10.5, 10.5, 32.0], "elements": "Si O Si O O Si Si O Si O O O O Si O Si O O O O Si O Si O O Si Si Si O O O O Si O O Si O O O Si O O O Si O Si O O O O O O O Si Si O O O O O O O Si Si Si O Si O O Si O O O Hf O O O Hf Hf O Hf O O O O O O O O O O Hf O O O Hf O O O Hf O O O O O Hf O O O Hf O Hf O Hf Hf O Hf O O O O O Hf Hf O Hf Hf O O O Hf O Hf Hf O O Hf O O O Hf O Hf Hf P P O P O O O O O O P P O O P O O O O O O O O O O O O O O O P O P O O P P P O O O P", "tags": "000011000110111111111010000111101010110101001101010011001110000000001100122111212212122122211111112122112221221221221211122211112212211221222111111111111111111111111111111111111111111111", "positions_angstrom": [[4.75, 7.036, 8.547], [2.42, 5.132, 5.801], [0.911, 1.338, 6.066], [9.968, 1.146, 5.297], [8.346, 0.795, 11.86], [7.353, 5.655, 9.204], [4.015, 5.354, 6.179], [6.361, 6.863, 8.757], [9.177, 10.267, 5.73], [10.279, 8.089, 9.817], [6.471, 2.754, 11.816], [8.077, 5.046, 7.9], [0.429, 3.934, 9.99], [4.155, 0.786, 11.132], [6.377, 4.637, 10.017], [0.153, 8.204, 11.411], [2.868, 4.545, 10.377], [9.619, 7.246, 12.238], [4.67, 0.878, 9.584], [2.159, 8.814, 9.143], [1.661, 4.681, 9.301], [4.184, 5.686, 7.788], [2.921, 8.486, 10.532], [8.884, 2.545, 8.012], [4.571, 6.675, 5.391], [6.017, 2.934, 6.154], [1.333, 4.062, 6.395], [7.575, 1.917, 10.982], [1.767, 7.82, 11.516], [7.377, 5.357, 12.386], [3.289, 9.926, 11.178], [9.097, 10.41, 7.37], [10.095, 3.416, 11.246], [2.568, 8.235, 5.41], [3.471, 2.223, 11.485], [8.727, 3.839, 7.039], [10.5, 9.744, 11.873], [7.102, 1.232, 9.598], [7.56, 3.459, 5.95], [8.841, 5.874, 11.81], [10.188, 4.301, 6.402], [5.712, 0.18, 14.918], [1.618, 2.688, 5.56], [0.97, 7.788, 8.763], [1.395, 6.232, 8.947], [9.906, 0.64, 11.391], [4.386, 8.223, 7.487], [4.92, 8.694, 13.488], [6.209, 0.022, 7.406], [9.89, 0.679, 9.766], [0.701, 8.116, 7.228], [10.209, 9.089, 5.21], [8.64, 3.085, 10.631], [3.431, 3.835, 11.702], [6.171, 10.5, 5.776], [0.667, 1.459, 7.666], [8.54, 6.069, 10.221], [4.144, 3.266, 14.642], [4.117, 7.472, 10.019], [5.818, 1.536, 5.315], [7.659, 10.104, 5.2], [1.819, 3.884, 7.916], [4.148, 8.184, 5.864], [5.887, 1.155, 8.516], [1.2, 8.951, 5.924], [4.926, 4.071, 5.762], [9.696, 1.158, 8.256], [5.078, 9.391, 5.275], [9.893, 4.687, 12.224], [6.312, 4.374, 11.622], [1.77, 10.483, 5.936], [5.759, 2.565, 7.725], [3.309, 9.384, 21.05], [4.244, 2.502, 26.375], [0.244, 9.506, 24.787], [9.437, 4.154, 22.545], [4.086, 3.881, 22.167], [5.096, 9.503, 22.761], [6.91, 7.752, 25.273], [7.96, 8.353, 19.621], [4.247, 6.001, 26.374], [3.101, 0.753, 26.797], [5.929, 8.974, 21.042], [5.543, 7.75, 26.745], [9.571, 1.793, 21.375], [0.246, 6.004, 24.787], [5.495, 9.504, 24.789], [4.236, 2.005, 16.833], [0.292, 4.252, 26.742], [8.02, 2.502, 24.984], [8.023, 6.002, 24.982], [2.956, 4.247, 20.412], [6.697, 8.031, 23.257], [0.845, 10.137, 14.42], [3.927, 5.9, 20.8], [5.026, 5.711, 22.65], [4.365, 10.063, 17.56], [1.269, 0.729, 23.05], [8.351, 4.252, 26.795], [0.073, 6.095, 22.675], [5.492, 2.503, 24.788], [3.103, 7.753, 26.796], [1.844, 2.658, 21.095], [1.478, 7.66, 23.207], [0.241, 2.501, 24.784], [9.496, 2.501, 26.372], [3.1, 4.253, 26.8], [4.656, 1.457, 20.66], [5.542, 4.251, 26.744], [9.499, 9.501, 26.375], [6.524, 0.68, 23.115], [9.496, 6.001, 26.372], [0.294, 0.753, 26.744], [7.846, 4.608, 21.329], [1.659, 4.252, 25.271], [2.773, 9.503, 24.985], [4.332, 7.812, 20.374], [5.495, 6.002, 24.787], [5.664, 7.616, 18.748], [9.408, 7.881, 23.134], [1.399, 4.403, 23.179], [8.353, 0.754, 26.799], [4.246, 9.502, 26.374], [6.909, 0.752, 25.274], [8.924, 6.264, 21.452], [0.317, 9.211, 22.655], [7.867, 8.007, 21.664], [3.919, 0.797, 22.852], [2.77, 2.503, 24.986], [2.774, 6.001, 24.985], [5.408, 2.28, 22.678], [5.543, 0.754, 26.746], [1.659, 0.752, 25.27], [2.602, 0.713, 21.212], [6.582, 4.158, 23.086], [8.021, 9.503, 24.991], [1.661, 7.752, 25.271], [4.28, 7.596, 22.558], [8.352, 7.749, 26.799], [0.294, 7.754, 26.743], [6.909, 4.252, 25.271], [1.071, 5.416, 20.692], [5.964, 0.569, 16.901], [0.391, 2.724, 22.654], [2.874, 10.36, 17.733], [7.093, 8.107, 18.417], [2.733, 8.662, 15.394], [9.648, 0.443, 20.602], [10.208, 6.608, 18.884], [0.659, 10.426, 20.795], [8.999, 9.885, 21.626], [6.341, 2.746, 15.933], [8.256, 4.97, 19.318], [4.567, 3.498, 19.31], [3.106, 5.148, 16.883], [2.551, 3.552, 14.482], [2.38, 4.796, 15.529], [3.365, 0.172, 14.122], [8.952, 5.762, 18.195], [0.792, 7.26, 16.414], [3.274, 6.72, 16.814], [6.212, 1.639, 18.635], [1.66, 2.463, 14.797], [5.158, 0.528, 12.452], [6.471, 6.142, 21.364], [9.432, 5.013, 17.052], [2.478, 4.142, 13.053], [2.229, 8.905, 17.768], [4.792, 4.588, 12.119], [7.901, 6.921, 17.687], [2.258, 0.409, 16.392], [2.218, 7.174, 19.369], [2.508, 4.665, 18.147], [4.578, 4.571, 16.668], [5.507, 2.378, 19.748], [0.392, 7.747, 20.992], [4.89, 10.128, 13.727], [6.54, 2.904, 20.796], [9.154, 0.463, 19.231], [2.172, 10.139, 14.973], [2.1, 7.836, 16.587], [0.881, 6.784, 19.916], [6.973, 9.34, 17.477], [0.177, 2.02, 11.865], [2.525, 0.659, 18.928], [4.898, 3.097, 16.042]]}, "structure_after_r2SCAN": {"cell_angstrom": [10.5, 10.5, 32.0], "elements": "Si O Si O O Si Si O Si O O O O Si O Si O O O O Si O Si O O Si Si Si O O O O Si O O Si O O O Si O O O Si O Si O O O O O O O Si Si O O O O O O O Si Si Si O Si O O Si O O O Hf O O O Hf Hf O Hf O O O O O O O O O O Hf O O O Hf O O O Hf O O O O O Hf O O O Hf O Hf O Hf Hf O Hf O O O O O Hf Hf O Hf Hf O O O Hf O Hf Hf O O Hf O O O Hf O Hf Hf P P O P O O O O O O P P O O P O O O O O O O O O O O O O O O P O P O O P P P O O O P", "tags": "000011000110111111111010000111101010110101001101010011001110000000001100122111212212122122211111112122112221221221221211122211112212211221222111111111111111111111111111111111111111111111", "positions_angstrom": [[4.75, 7.036, 8.547], [2.42, 5.132, 5.801], [0.911, 1.338, 6.066], [9.968, 1.146, 5.297], [8.341, 0.817, 11.88], [7.358, 5.657, 9.205], [4.015, 5.354, 6.179], [6.361, 6.863, 8.757], [9.177, 10.267, 5.73], [10.277, 8.076, 9.812], [6.508, 2.81, 11.895], [8.077, 5.046, 7.9], [0.437, 3.982, 10.017], [4.191, 0.724, 11.02], [6.391, 4.637, 10.03], [0.146, 8.207, 11.405], [2.919, 4.504, 10.298], [9.62, 7.254, 12.243], [4.614, 0.792, 9.458], [2.154, 8.816, 9.14], [1.669, 4.688, 9.29], [4.184, 5.686, 7.788], [2.914, 8.468, 10.523], [8.884, 2.545, 8.012], [4.571, 6.675, 5.391], [6.017, 2.934, 6.154], [1.333, 4.062, 6.395], [7.56, 1.948, 11.024], [1.758, 7.813, 11.507], [7.357, 5.416, 12.401], [3.27, 9.914, 11.156], [9.097, 10.41, 7.37], [10.091, 3.431, 11.25], [2.568, 8.235, 5.41], [3.59, 2.18, 11.407], [8.727, 3.839, 7.039], [10.464, 9.748, 11.826], [7.032, 1.273, 9.658], [7.56, 3.459, 5.95], [8.83, 5.89, 11.825], [10.188, 4.301, 6.402], [5.968, -0.114, 14.61], [1.618, 2.688, 5.56], [0.97, 7.788, 8.763], [1.416, 6.238, 8.942], [9.888, 0.655, 11.382], [4.386, 8.223, 7.487], [5.179, 8.489, 13.059], [6.209, 0.022, 7.406], [9.858, 0.684, 9.762], [0.701, 8.116, 7.228], [10.209, 9.089, 5.21], [8.644, 3.085, 10.625], [3.477, 3.787, 11.611], [6.171, 10.5, 5.776], [0.667, 1.459, 7.666], [8.54, 6.068, 10.23], [4.183, 2.977, 14.369], [4.105, 7.454, 10.013], [5.818, 1.536, 5.315], [7.659, 10.104, 5.2], [1.819, 3.884, 7.916], [4.148, 8.184, 5.864], [5.887, 1.155, 8.516], [1.2, 8.951, 5.924], [4.926, 4.071, 5.762], [9.696, 1.158, 8.256], [5.078, 9.391, 5.275], [9.86, 4.687, 12.239], [6.314, 4.415, 11.641], [1.77, 10.483, 5.936], [5.759, 2.565, 7.725], [3.413, 9.07, 20.694], [4.269, 2.183, 26.011], [0.268, 9.187, 24.423], [9.491, 3.812, 22.16], [4.152, 3.563, 21.834], [5.152, 9.192, 22.39], [6.935, 7.433, 24.908], [8.052, 7.976, 19.258], [4.271, 5.682, 26.01], [3.126, 0.434, 26.433], [6.008, 8.652, 20.673], [5.568, 7.432, 26.381], [9.652, 1.46, 20.979], [0.271, 5.685, 24.423], [5.519, 9.186, 24.424], [4.408, 1.658, 16.498], [0.316, 3.933, 26.378], [8.045, 2.183, 24.62], [8.047, 5.684, 24.618], [3.019, 3.923, 20.094], [6.738, 7.708, 22.89], [1.105, 9.716, 14.096], [4.005, 5.568, 20.428], [5.102, 5.393, 22.291], [4.567, 9.779, 17.266], [1.316, 0.402, 22.686], [8.375, 3.934, 26.431], [0.121, 5.771, 22.316], [5.516, 2.184, 24.424], [3.127, 7.434, 26.432], [1.926, 2.321, 20.747], [1.519, 7.343, 22.832], [0.266, 2.182, 24.42], [9.52, 2.182, 26.007], [3.124, 3.934, 26.436], [4.77, 1.089, 20.313], [5.566, 3.932, 26.38], [9.523, 9.182, 26.011], [6.577, 0.36, 22.751], [9.52, 5.682, 26.008], [0.319, 0.434, 26.38], [7.91, 4.288, 20.965], [1.684, 3.934, 24.907], [2.797, 9.184, 24.621], [4.419, 7.479, 20.025], [5.519, 5.683, 24.423], [5.759, 7.279, 18.367], [9.455, 7.568, 22.769], [1.444, 4.077, 22.807], [8.377, 0.435, 26.435], [4.271, 9.184, 26.01], [6.934, 0.434, 24.909], [8.969, 5.938, 21.108], [0.365, 8.89, 22.286], [7.926, 7.69, 21.302], [3.973, 0.492, 22.499], [2.794, 2.184, 24.622], [2.798, 5.682, 24.621], [5.466, 1.957, 22.33], [5.567, 0.435, 26.382], [1.683, 0.433, 24.906], [2.674, 0.387, 20.858], [6.64, 3.859, 22.731], [8.046, 9.184, 24.627], [1.686, 7.433, 24.906], [4.342, 7.272, 22.166], [8.377, 7.431, 26.434], [0.318, 7.435, 26.379], [6.933, 3.933, 24.906], [1.128, 5.092, 20.35], [6.182, 0.256, 16.598], [0.446, 2.391, 22.284], [3.073, 10.058, 17.42], [7.191, 7.745, 18.048], [3.008, 8.318, 15.115], [9.727, 0.108, 20.21], [10.284, 6.249, 18.507], [0.737, 10.093, 20.406], [9.068, 9.558, 21.234], [6.465, 2.519, 15.555], [8.339, 4.627, 18.949], [4.637, 3.142, 18.986], [3.237, 4.818, 16.648], [2.585, 3.259, 14.279], [2.429, 4.461, 15.356], [3.611, -0.122, 13.892], [9.037, 5.405, 17.821], [1.006, 6.974, 16.096], [3.46, 6.378, 16.552], [6.349, 1.344, 18.31], [1.73, 2.131, 14.549], [5.325, 0.407, 12.208], [6.521, 5.824, 20.98], [9.512, 4.658, 16.674], [2.449, 3.973, 12.911], [2.481, 8.582, 17.477], [4.776, 4.608, 12.09], [7.989, 6.566, 17.305], [2.43, 0.06, 16.082], [2.268, 6.844, 19.019], [2.617, 4.355, 17.906], [4.684, 4.233, 16.404], [5.595, 2.044, 19.42], [0.419, 7.421, 20.612], [5.125, 9.899, 13.416], [6.615, 2.592, 20.464], [9.225, 0.125, 18.842], [2.417, 9.774, 14.679], [2.324, 7.513, 16.305], [0.932, 6.451, 19.558], [7.113, 8.993, 17.119], [0.178, 2.025, 11.842], [2.665, 0.358, 18.589], [5.018, 2.784, 15.721]]}, "run_times": ["melt and quench of 2 cells with the learned potential PET-MAD, 64 runs (186 atoms): 3,452 to 8,199 s each on 4 vCPUs (AMD EPYC, Intel Xeon).", "r²SCAN relaxation, 126 runs (186 atoms): 158 to 898 s each on 16 vCPUs (AMD EPYC, Intel Xeon).", "HSE06 single point, 4 runs (186 atoms): 742 to 1,096 s each on 16 vCPUs (AMD EPYC)."]}